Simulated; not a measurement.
{"formula": "AgPdPtO4", "space_group": "Imma", "property": "magnetic ordering temperature, exchange couplings and magnons", "method": {"name": "r²SCAN fit to collinear orders' energies, with a classical Monte Carlo", "program": "The DFT code and UppASD 6.0.2", "known_error": "On insulators in our tests, it came within a quarter of the measured ordering temperature for 8 of 17, and was mostly too high."}, "notes": ["The couplings are from the energies of collinear orders, with the relaxed crystal held. 15 runs were made, in cells of up to 28 atoms. The k-meshes have 63 to 125 points.", "The magnons are from linear spin-wave theory without anisotropy.", "The Curie–Weiss temperature is much rougher than an ordering temperature, and can have the wrong sign where couplings compete.", "A coupling's neighbours are the number of such pairs that an atom of its first site has, on average.", "With the same couplings, quantum spins S would have mean-field and Curie–Weiss temperatures (S + 1)/S times as large as these classical ones.", "The values leave out spin–orbit coupling.", "The remaining notes are on the crystal's structure and ground state.", "r²SCAN can choose the wrong magnetic order, or give one to a crystal that really has none."], "caution": "The crystal's structure or ground state is in some doubt; see the notes after the results.", "structure": {"cell": {"a": 6.041, "b": 6.261, "c": 9.56}, "sites": [["Ag", "4e", 0, 0.25, 0.6456], ["Pd", "4c", 0.25, 0.25, 0.25], ["Pt", "4a", 0, 0, 0], ["O", "8h", 0, 0.0367, 0.2099], ["O", "8i", 0.2137, 0.25, 0.0065]], "relaxed_in": "r²SCAN", "starting_structure": "a calculated one from the Alexandria database"}, "values": {"neel_temperature_K": 32, "mean_field_temperature_K": 44, "curie_weiss_temperature_K": -11, "model_keeps_the_order": true, "magnon_bandwidth_meV": 33, "fastest_magnon_speed_km_per_s": 10, "slowest_magnon_speed_km_per_s": 6.2, "mean_spins_with_what_they_induce_μB": {"Pd": 1.0}, "chief_couplings": [{"pair": "Pd–Pd", "distance_Å": 3.02, "neighbours": 2, "spins": "parallel", "J_meV": 2.34}, {"pair": "Pd–Pd", "distance_Å": 5.71, "neighbours": 4, "spins": "opposed", "J_meV": 0.13}, {"pair": "Pd–Pd", "distance_Å": 6.04, "neighbours": 2, "spins": "parallel", "J_meV": -0.08}, {"pair": "Pd–Pd", "distance_Å": 6.26, "neighbours": 2, "spins": "parallel", "J_meV": 0.05}, {"pair": "Pd–Pd", "distance_Å": 6.46, "neighbours": 4, "spins": "opposed", "J_meV": -1.8}, {"pair": "Pd–Pd", "distance_Å": 6.46, "neighbours": 4, "spins": "opposed", "J_meV": -0.11}, {"pair": "Pd–Pd", "distance_Å": 6.95, "neighbours": 4, "spins": "parallel", "J_meV": -0.1}]}, "ground_state": {"method": "r²SCAN", "program": "dft", "energy_above_hull_meV_per_atom": 70, "magnetic_order": "antiferromagnetic"}, "notes_on_the_results": {"notes": ["They are fitted to E = −Σ J e·e over pairs of unit vectors, so a positive J favours parallel spins. There are 7 couplings, out to 7.0 Å, which take in those of longer bonds. The fit misses the energies by 0.03 meV per spin, where those energies span 12 meV per spin.", "All of one atom's couplings add up to: Pd +11.3 meV. In such a sum each counts as positive where it favours this order. In the model, parallel spins lie 7.1 meV per spin above this order, with the structure held.", "In the model this order is stable against every small turn, so no spiral, canting or other order lies lower.", "The remaining notes are on the crystal's structure and ground state.", "Without a U, the gap in r²SCAN of a compound with moments on an open d shell can be several times too narrow."]}, "run_times": {"this_property": ["r²SCAN single point, 14 runs (spin-polarised): from 8 s (14 atoms, 5×5×5 k-mesh) to 30 s (28 atoms, 64 k-points) on 16 vCPUs, summing to 4.7 min.", "r²SCAN single point (14 atoms, 5×5×5 k-mesh, spin-polarised): 15 s on 4 vCPUs (AMD EPYC).", "UppASD, classical Heisenberg Monte Carlo temperature scan with the model's ground state and spin waves (4 spins and 44 couplings per cell, supercells of some thousands of spins): 16 s on 16 vCPUs (Intel Xeon).", "Together these used 80 vCPU-minutes."]}}